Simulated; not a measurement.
{"formula": "Gd3ZnO", "space_group": "Pm-3m", "property": "magnetic moments under pressure", "method": {"name": "r²SCAN, from cells of slightly less and more volume with the shape and atoms relaxed, at 0 K", "program": "dft", "known_error": "In our tests of r²SCAN on three strongly magnetic metals, the net moment's fall with pressure was within 12% of the measured one in two of them, but three times too small in YFe₂, and in 29 crystals whose d ln m/d ln V was 1 or more, another meta-GGA found no magnetic order in half, and typically differed by a factor of two in the rest."}, "notes": ["The remaining notes are on the crystal's structure and ground state.", "r²SCAN can choose the wrong magnetic order in a metal."], "caution": "The crystal's structure or ground state is in some doubt; see the notes after the results.", "values": {"log_moment_slope_with_log_volume": 0.1, "hydrostatic_bulk_modulus_GPa": 79.2}, "structure": {"cell": {"a": 4.776}, "sites": [["Gd", "3c", 0, 0.5, 0.5], ["Zn", "1a", 0, 0, 0], ["O", "1b", 0.5, 0.5, 0.5]], "relaxed_in": "r²SCAN", "starting_structure": "a calculated one from the Alexandria database"}, "ground_state": {"method": "r²SCAN", "program": "dft", "energy_above_hull_meV_per_atom": 79, "magnetic_order": "antiferromagnetic"}, "notes_on_the_results": {"notes": ["With 2% less and more volume (steps of 0.02 in ln V), and the shape and atoms relaxed, in the same magnetic order, the pressure changes by +1.65 and −1.52 GPa, which is a bulk modulus of 79.2 GPa.", "The integral of the spin density's size, which is 4.54 μB per atom, changes by −0.21% when squeezed and by +0.19% when stretched, so d ln m/d ln V is 0.10.", "The remaining notes are on the crystal's structure and ground state.", "In its magnetic order, a distortion strains the crystal by up to 0.4% and shifts atoms by up to 0.03 Å, which is averaged out in the structure that is given."]}, "run_times": {"this_property": ["r²SCAN relaxation in a fixed cell, 5 runs (10 atoms, 432 k-points, spin-polarised): from 26 s (1 step) to 52 s (4 steps) on 16 vCPUs (AMD EPYC), summing to 3.5 min."]}}